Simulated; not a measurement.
{"formula": "NbV5Mo4", "space_group": "P4/mmm", "property": "electric field gradients and quadrupole couplings", "method": {"name": "r²SCAN", "program": "dft", "known_error": "In our tests on 74 crystals, 83 quadrupole couplings of various elements lay typically 10% from the measured ones, and within 25% four times in five, though small ones can be far off."}, "notes": ["The gradients are for atoms at rest. Vzz is the tensor's principal value of largest size. A coupling is the size of eQVzz/h, for the isotope's tabulated quadrupole moment Q (Stone, IAEA, INDC(NDS)-0833, 2021). A site's number counts its element's sites in the structure's order."], "structure": {"cell": {"a": 3.069, "c": 15.462}, "sites": [["Nb", "1a", 0, 0, 0], ["V", "1d", 0.5, 0.5, 0.5], ["V", "2h", 0.5, 0.5, 0.1081], ["V", "2h", 0.5, 0.5, 0.3034], ["Mo", "2g", 0, 0, 0.2031], ["Mo", "2g", 0, 0, 0.4014]], "relaxed_in": "r²SCAN", "starting_structure": "a calculated one from the Alexandria database"}, "values": {"sites": {"Nb": {"Vzz_1e21_V_per_m2": -3.06, "asymmetry": 0.0, "Vzz_axis": "along c", "isotope": "93Nb", "quadrupole_coupling_size_MHz": 23.7, "highest_NQR_line_MHz": 3.95}, "V1": {"Vzz_1e21_V_per_m2": -0.21, "asymmetry": 0.0, "isotope": "51V", "quadrupole_coupling_size_MHz": 0.27, "highest_NQR_line_MHz": 0.058}, "V2": {"Vzz_1e21_V_per_m2": 1.15, "asymmetry": 0.0, "isotope": "51V", "quadrupole_coupling_size_MHz": 1.45, "highest_NQR_line_MHz": 0.31}, "V3": {"Vzz_1e21_V_per_m2": -0.49, "asymmetry": 0.0, "isotope": "51V", "quadrupole_coupling_size_MHz": 0.621, "highest_NQR_line_MHz": 0.133}, "Mo1": {"Vzz_1e21_V_per_m2": 0.27, "asymmetry": 0.0, "isotope": "95Mo", "quadrupole_coupling_size_MHz": 0.145, "highest_NQR_line_MHz": 0.043}, "Mo2": {"Vzz_1e21_V_per_m2": 0.19, "asymmetry": 0.0, "isotope": "95Mo", "quadrupole_coupling_size_MHz": 0.099, "highest_NQR_line_MHz": 0.03}}}, "ground_state": {"method": "r²SCAN", "program": "dft", "energy_above_hull_meV_per_atom": 28, "magnetic_order": "none"}, "notes_on_the_results": {"notes": ["By Löwdin's projections, Nb's d orbitals hold 4.51 electrons, and dxy + dx²−y² − (dxz + dyz)/2 − dz² is −0.01, with z along the axis of Vzz. These counts move charge from anions to cations, so they compare only between sites with like neighbours, and to about 0.03 electron. A positive imbalance makes Vzz more positive, but uneven p orbitals, which aren't counted, often outweigh it.", "At V1, V2, V3, Mo1 and Mo2, a coarser mesh of k-points may change the gradient by up to a quarter, or by 0.04 × 10²¹ V/m² where it is small."]}, "run_times": {"this_property": ["r²SCAN single point with electric field gradients (10 atoms, 2,888 k-points): 15 s on 16 vCPUs (AMD EPYC).", "r²SCAN single point with electric field gradients (10 atoms, 1,350 k-points): 44 s on 4 vCPUs (AMD EPYC).", "r²SCAN single point (10 atoms, 576 k-points): 30 s on 4 vCPUs (AMD EPYC).", "Together these used 8.9 vCPU-minutes."]}}